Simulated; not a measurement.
{"formula": "CuCoF5", "space_group": "C2/c", "property": "band gap and magnetic moments under pressure", "method": {"name": "r²SCAN+U (U = 2.3 eV on Co), from cells of slightly less and more volume with the shape and atoms relaxed, at 0 K", "program": "dft", "known_error": "In our tests of r²SCAN on nine mostly stiff crystals without moments, the gap's dE/d ln V was on average 1.0 eV from the measured one and its dE/dP 7 meV per GPa, though a soft crystal's error per GPa can be many times that, and those tests say nothing of a magnet's slopes."}, "notes": ["The remaining notes are on the crystal's structure and ground state.", "r²SCAN+U can choose the wrong magnetic order, or give one to a crystal that really has none."], "caution": "The crystal's structure or ground state is in some doubt; see the notes after the results.", "values": {"gap_slope_with_pressure_meV_per_GPa": -66.0, "gap_slope_with_log_volume_eV": 2.26, "least_direct_gap_slope_with_log_volume_eV": 1.81, "log_moment_slope_with_log_volume": -0.02, "hydrostatic_bulk_modulus_GPa": 34.2}, "structure": {"cell": {"a": 6.923, "b": 7.35, "c": 7.488, "beta": 113.04}, "sites": [["Cu", "4a", 0, 0, 0], ["Co", "4b", 0, 0.5, 0], ["F", "4e", 0, 0.4501, 0.25], ["F", "8f", 0.0264, 0.2516, 0.9691], ["F", "8f", 0.1964, 0.0324, 0.3855]], "relaxed_in": "r²SCAN+U (U = 2.3 eV on Co)", "starting_structure": "a guess, made by putting other elements into another crystal's structure, and relaxing or resizing it with learned potentials"}, "ground_state": {"method": "r²SCAN+U", "program": "dft", "energy_above_hull_meV_per_atom": 16, "band_gap_eV": 1.59, "magnetic_order": "antiferromagnetic"}, "notes_on_the_results": {"notes": ["With 2% less and more volume (steps of 0.02 in ln V), and the shape and atoms relaxed, in the same magnetic order, the pressure changes by +0.74 and −0.63 GPa, which is a bulk modulus of 34.2 GPa. Each 1% of volume changes a by 0.19%, b by 0.32% and c by 0.46%, and the angles too.", "The r²SCAN+U gap changes by −44 meV when squeezed and by +46 meV when stretched, so dE/d ln V is 2.26 eV and dE/dP is −66.0 meV per GPa.", "The least direct gap changes by −37 meV when squeezed and by +36 meV when stretched, so its dE/d ln V is 1.81 eV and its dE/dP is −53.0 meV per GPa.", "The integral of the spin density's size, which is 0.65 μB per atom, changes by +0.04% when squeezed and by −0.05% when stretched, so d ln m/d ln V is −0.02.", "The remaining notes are on the crystal's structure and ground state.", "The crystal has moments on Cu, which has no U, and in our tests on such compounds the gap in r²SCAN+U was typically a third of HSE06's."]}, "run_times": {"this_property": ["r²SCAN+U relaxation in a fixed cell, 7 runs (14 atoms, 243 k-points, spin-polarised): from 50 s (3 steps) to 1.9 min (5 steps) on 16 vCPUs (AMD EPYC), summing to 9.2 min.", "r²SCAN+U single point with band energies, 3 runs (14 atoms, 243 k-points, spin-polarised): from 31 s (bands at 73 k-points) to 45 s (bands at 87 k-points) on 16 vCPUs (AMD EPYC), summing to 1.8 min.", "Together these used 2.9 vCPU-hours."]}}